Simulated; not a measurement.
{"formula": "Li4GdOsO6", "space_group": "C2", "property": "orbital make-up of the electronic states", "method": {"name": "r²SCAN, with Löwdin's projections of the states", "program": "our DFT code", "known_error": "In our tests on 61 crystals, our DFT code and VASP agreed within 0.05 eV on a centre and 1 point on a share nine times in ten, but another choice of orbitals often changes a share by 10 to 60% of itself, and typically moves a centre by 0.1 eV, or by 0.3 for an early metal's d and 0.7 for a metal's p."}, "notes": ["Our DFT code projects the states on free atoms' orbitals, made orthogonal by Löwdin's method, and our own script averages over energy, so counts and shares are approximate.", "A shell's centre is the mean energy of the middle 80% of its filled states, over all its element's atoms, and its marks are the means around their 10% and 90% points. Its count includes its share of the bonds, so a formally empty shell has one too.", "What a shell has below the lowest energy that is counted, as in the 2s bands of N, O and F, is left out, so its count can be short.", "r²SCAN puts Gd's filled 4f states about 3 eV too high, and its empty ones too low.", "Energies are from the valence-band top, and states are counted down to −12 eV. A shell may have gaps between its marks, so its centre is a mean and needn't be a level. Weight in a distant band can pull a mark far out, and the centre too.", "The shares of the highest filled and the lowest empty state are means over any states that are degenerate with them. Those within 0.3 eV can differ, since a flatter band nearby can outweigh that state.", "The rest of the states lies in shells that aren't named, such as most elements' outer s, or in no orbital, as between the atoms. Most metals' empty p shells aren't projected on, so their neighbours' counts and shares take in part of that weight.", "The d shell of Gd is wide enough to take in part of the neighbours' states, so its weight in the filled states can be too high.", "These states are calculated without spin–orbit coupling, which would split Gd 4f and Os 5d.", "The remaining notes are on the crystal's structure and ground state.", "With spin–orbit coupling a gap in r²SCAN is usually too narrow, so it needn't be nearer the real one than the gap without.", "The magnetic orders were compared without spin–orbit coupling, which is strong on Os, and can change which is lowest.", "r²SCAN can choose the wrong magnetic order, or give one to a crystal that really has none."], "caution": "The crystal's structure or ground state is in some doubt; see the notes after the results.", "values": {"filled_shells": {"Gd 5d": {"electrons_per_atom": 1.3, "centre_eV": -3.93, "lower_mark_eV": -5.8, "upper_mark_eV": -2.1}, "Gd 4f": {"electrons_per_atom": 7.1, "centre_eV": -2.92, "lower_mark_eV": -3.4, "upper_mark_eV": -2.0}, "Os 5d": {"electrons_per_atom": 5.3, "centre_eV": -4.21, "lower_mark_eV": -6.1, "upper_mark_eV": -0.1}, "O 2p": {"electrons_per_atom": 5.0, "centre_eV": -3.24, "lower_mark_eV": -5.6, "upper_mark_eV": -1.4}}, "shares_within_0.3_eV_of_the_valence_band_top_percent": {"O 2p": 48, "Os 5d": 46, "Gd 5d": 1, "Gd 4f": 1, "the rest": 4}, "shares_within_0.3_eV_of_the_conduction_band_bottom_percent": {"Os 5d": 63, "O 2p": 30, "Gd 5d": 3, "the rest": 4}, "shares_of_the_highest_filled_state_percent": {"O 2p": 50, "Os 5d": 44, "Gd 4f": 1, "Gd 5d": 1, "the rest": 3}, "shares_of_the_lowest_empty_state_percent": {"Os 5d": 64, "O 2p": 26, "Gd 5d": 4, "the rest": 5}}, "structure": {"cell": {"a": 5.332, "b": 9.603, "c": 5.162, "beta": 106.98}, "sites": [["Li", "2a", 0, 0, 0], ["Li", "2a", 0, 0.2711, 0], ["Li", "2a", 0, 0.6744, 0], ["Li", "2b", 0, 0.8041, 0.5], ["Gd", "2b", 0, 0.4706, 0.5], ["Os", "2b", 0, 0.1406, 0.5], ["O", "4c", 0.2062, -0.0065, 0.7357], ["O", "4c", 0.2355, 0.145, 0.2647], ["O", "4c", 0.2229, 0.2864, 0.7349]], "relaxed_in": "r²SCAN", "starting_structure": "a calculated one from the Open Quantum Materials Database"}, "ground_state": {"method": "r²SCAN", "program": "our DFT code", "energy_above_hull_meV_per_atom": 40, "magnetic_order": "antiferromagnetic"}, "notes_on_the_results": {"notes": ["The remaining notes are on the crystal's structure and ground state.", "Without a U, the gap in r²SCAN of a compound with moments on an open d shell can be several times too narrow."]}, "run_times": {"this_property": ["Our DFT code, r²SCAN single point with density of states (24 atoms, 108 k-points, 864-point k-mesh for the density of states, spin-polarised): 3.2 min on 16 vCPUs (Intel Xeon)."]}}